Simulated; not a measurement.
{"formula": "P2O5", "space_group": "Fdd2", "property": "large polarons", "method": {"name": "r²SCAN, by Fröhlich's model and Feynman's solution of it, from the band masses, the Born charges and the vibrations at Γ", "program": "dft", "known_error": "In our tests on six simple semiconductors and halides, the electrons' coupling lay within 20% of the value that follows from measurements in five (listed by Devreese, arXiv:cond-mat/0004497) and was half of it in CuCl (whose measured phonon we took from memory), and holes, edges of d or f bands and compounds of Pb, Bi or Po weren't tested."}, "notes": ["Masses are in electron masses, at the polar phonons' energy from each band edge, and α is the Fröhlich coupling. The model leaves out short-range forces, which can trap a carrier whatever its α.", "Here k is in the reciprocal vectors of the cell that is given.", "The remaining notes are on the crystal's structure and ground state.", "A real form can lie above another if it is made at high pressure or temperature. DFT can also misrank two forms, as r²SCAN puts rutile above anatase, and hcp Co above bcc.", "The gap in r²SCAN is typically 20 to 30% too narrow, by our tests."], "values": {"electron_frohlich_coupling": 1.77, "electron_polaron_binding_meV": 174, "electron_polaron_mass_m_e": 0.76, "hole_frohlich_coupling": 6.8, "hole_polaron_binding_meV": null, "hole_polaron_mass_m_e": null, "mean_longitudinal_polar_phonon_meV": 96}, "structure": {"cell": {"a": 8.137, "b": 16.367, "c": 5.32}, "sites": [["P", "16b", 0.0802, 0.0753, 0], ["O", "8a", 0, 0, 0.1431], ["O", "16b", 0.0709, 0.3637, 0.4746], ["O", "16b", 0.0842, 0.3062, 0.0188]], "relaxed_in": "r²SCAN", "starting_structure": "a measured one from the Crystallography Open Database"}, "ground_state": {"method": "r²SCAN", "program": "dft", "energy_above_hull_meV_per_atom": 7, "magnetic_order": "none"}, "notes_on_the_results": {"notes": ["ε∞ is 2.43 and ε₀ is 4.73, and 1/ε∞ − 1/ε₀, as a mean over directions, is 0.196. The longitudinal polar modes that screen most lie between 55 and 169 meV. One mean stands for them only roughly.", "Electrons, at Γ: the conductivity mass is 0.54, and α uses ⟨√m⟩² = 0.55. Summed over the polar modes, α is 1.77, and with a mean phonon of 96 meV the length √(ħ/2mω) is 8.5 Å. The polaron is bound by 174 meV, and its mass is 0.76.", "Holes, at Γ: the conductivity mass is 6.8, and α uses ⟨√m⟩² = 7.7. Summed over the polar modes, α is 6.80, and with a mean phonon of 96 meV the length √(ħ/2mω) is 2.3 Å. The polaron is bound by 749 meV, and its mass is 130. By direction and band, the masses run from about 3.9 to 19 or more, so one mass stands for them only roughly. The polaron's binding and mass count as no value, since so strongly coupled a carrier may well trap itself and hop, which a large polaron's model doesn't describe. Another valley at a point near k = (0, 0, 0.52), 0.09 eV further from the gap, is left out.", "The remaining notes are on the crystal's structure and ground state.", "The crystal lies 7 meV per atom above another structure of this formula, a measured one (COD 2003536) in space group Pnma, whose strongest bonds, judged by their lengths, form layers."]}, "run_times": {"this_property": ["r²SCAN DFPT Γ-point phonons, permittivity and Born charges with their ground state (14 atoms, 48 k-points, further k-points of its own for the field's response): 18 s on 16 vCPUs (AMD EPYC).", "r²SCAN single point with band energies, 4 runs (14 atoms, 48 k-points): from 8 s (bands at 7 k-points) to 22 s (bands at 56 k-points) on 4 vCPUs (AMD EPYC), summing to 52 s.", "Together these used 8.3 vCPU-minutes."]}}